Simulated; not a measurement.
{"formula": "Ba2CuOsO6", "space_group": "I4/mmm", "property": "dielectric response", "method": {"name": "PBEsol+U (U = 7 eV on Cu and 2.5 eV on Os) perturbation theory, at 0 K", "program": "dft", "known_error": "In our tests of PBEsol on magnetic insulators, nearly all with a U, the electronic permittivity was typically 17% above the measured one (17 crystals, whose mean errors ran from 5 to 40%), and the static one typically 15% off, mostly too high, and at worst by about 43% (19, many measured at room temperature), but no tested crystal had a moment on a 4d or 5d metal."}, "notes": ["HSE06, or a U, can also open a gap in a crystal that is really a metal, and an insulator's response then doesn't apply to it.", "The remaining notes are on the crystal's structure and ground state.", "r²SCAN binds monovalent Cu in oxides too weakly against divalent Cu and the metal, by about 0.1 eV for each Cu atom in our test against measurement. So it makes Cu₂O unstable against CuO and Cu, though the real one is stable.", "Without a U, r²SCAN can turn an insulating oxide or halide with moments into a metal.", "The magnetic orders were compared without spin–orbit coupling, which is strong on Os, and can change which is lowest.", "r²SCAN can give a metal moments that are too large, or that the real one lacks, and can choose the wrong order."], "caution": "Some of these results are doubtful; see the notes after them.", "values": {"static_permittivity": null, "electronic_permittivity": null, "ionic_permittivity": null, "refractive_index": null, "principal_refractive_indices": null, "birefringence": null, "reflectance_below_the_gap": null, "electronic_polarisability_Å3_per_formula_unit": null, "static_permittivity_tensor": null, "electronic_permittivity_tensor": null, "born_charges_e": null, "infrared_active_frequencies_cm-1": null, "permittivity_that_each_adds": null, "other_optical_frequencies_cm-1": null, "highest_polar_longitudinal_frequency_cm-1": null}, "structure": {"cell": {"a": 5.57, "c": 8.592}, "sites": [["Ba", "4d", 0, 0.5, 0.25], ["Cu", "2a", 0, 0, 0], ["Os", "2b", 0, 0, 0.5], ["O", "4e", 0, 0, 0.2785], ["O", "8h", 0.2548, 0.2548, 0]], "relaxed_in": "r²SCAN", "starting_structure": "a calculated one from the Materials Project"}, "ground_state": {"method": "r²SCAN", "program": "dft", "energy_above_hull_meV_per_atom": 16, "magnetic_order": "ferromagnetic"}, "notes_on_the_results": {"notes": ["Those differ slightly, which adds to the error of any difference between the runs, and can by itself fail a check.", "No permittivity is given. In r²SCAN the gap is under 0.3 eV, so the crystal was relaxed again in PBEsol+U, with a U of 7 eV on Cu and 2.5 eV on Os. These results are for that crystal, and the structure that is given is the one from which it began. The new cell is 1.3% larger, with the space group Fm-3m. Any axes, sites and symmetries in these results are that group's. In PBEsol+U the crystal has no gap, so it screens a steady field completely.", "The crystal has no gap in r²SCAN, and a separate run found one of 0.81 eV in HSE06. That gap is from a start with the d or f orbitals filled another way, which ends 20 meV per atom below the usual start, with no atom moved. That gap is without spin–orbit coupling, which could narrow or close it. A run from such a start needn't keep the magnetic order.", "The remaining notes are on the crystal's structure and ground state.", "The crystal's relaxation began in space group I4/m with 10 atoms in the primitive cell, and ended within 0.03 Å of the higher symmetry of space group I4/mmm."]}, "run_times": {"this_property": ["PBEsol+U single point, 2 runs (10 atoms, 4×4×4 k-mesh, spin-polarised): 13 to 20 s each on 4 vCPUs (Intel Xeon).", "PBEsol+U search for the lowest filling of the orbitals, 2 runs (10 atoms, 16 k-points, spin-polarised, light settings): 20 s to 1.9 min each on 4 vCPUs (Intel Xeon).", "PBEsol+U single point, 6 runs (10 atoms, 4×4×4 k-mesh, spin-polarised): from 9 s to 33 s (both of those: light settings) on 4 vCPUs (Intel Xeon), summing to 1.9 min.", "PBEsol+U relaxation, 3 runs (10 atoms, spin-polarised): from 20 s (9×9×9 k-mesh, 4 steps) to 53 s (300 k-points, 18 steps) on 16 vCPUs (AMD EPYC), summing to 1.9 min.", "PBEsol+U single point with band energies, 2 runs (10 atoms, 9×9×9 k-mesh, spin-polarised): 15 s (bands at 60 k-points) and 21 s (bands at 216 k-points) on 16 vCPUs (AMD EPYC).", "Together these used 58 vCPU-minutes."]}}